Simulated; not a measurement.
{"formula": "Y4CoPd3", "space_group": "Pmm2", "property": "relaxed structure and formation energy", "method": {"name": "r²SCAN", "program": "dft", "known_error": "On magnetic metals in our tests, it missed measured formation enthalpies by 0.08 eV per atom and volumes by 2% on average. Its competing phases and elements may have used any of our builds. Put on one zero, their energies agreed within 0.13 meV per atom in nine of ten, but about one magnetic run in fifty ended in another state."}, "notes": ["The hull is built from a list of measured and predicted phases of these elements, in the same method. Most of those were relaxed by a learned potential and then loosely by DFT, which in a few left the potential's cell as it was.", "In our tests the cohesive energies of 22 transition metals missed by 0.4 eV per atom on average, and a compound carries its elements' errors in proportion.", "The states at the Fermi level are averaged over about 0.1 eV.", "A label such as Y1 counts that element's sites, in the structure's order.", "The formation energy is relative to hcp Y (ferromagnetic in r²SCAN, unlike the real metal; the moments lower that metal by about 40 meV per Y atom), ferromagnetic fcc Co (lower in r²SCAN than its usual form) and fcc Pd (ferromagnetic in r²SCAN, unlike the real metal; the moments lower that metal by about 10 meV per Pd atom).", "Our list of phases has no other structure of this formula, so none was compared.", "r²SCAN puts the magnetic metals Cr, Fe and Co too low in energy beside many of their compounds, so one that has been made can seem unstable, most of all where that element is among its competing phases. In our tests, the formation energies of CoSb, Co₂P, Zr₂Co, HfCo₂, FeGe, FeSi and Cr₃Si lay about 0.1 to 0.2 eV per atom above measured ones, but those of Pt's alloys with Cr or Fe (CrPt₃, FePt, FePt₃ and Fe₃Pt) lay about as far below.", "r²SCAN can give a metal moments that are too large, or that the real one lacks, and can choose the wrong order."], "structure": {"cell": {"a": 3.735, "b": 4.505, "c": 10.394}, "sites": [["Y", "1a", 0, 0, 0], ["Y", "1b", 0, 0.5, 0.2696], ["Y", "1c", 0.5, 0, 0.4992], ["Y", "1d", 0.5, 0.5, 0.7839], ["Pd", "1a", 0, 0, 0.7191], ["Pd", "1b", 0, 0.5, 0.5517], ["Pd", "1c", 0.5, 0, 0.2176], ["Co", "1d", 0.5, 0.5, 0.058]], "relaxed_in": "r²SCAN", "before_relaxation": {"source": "a guess, made by putting other elements into a known structure and scaling its cell", "space_group": "Pmm2", "cell": {"a": 3.905, "b": 4.243, "c": 10.611}, "sites": [["Y", "1a", 0, 0, 0], ["Y", "1b", 0, 0.5, 0.2846], ["Y", "1c", 0.5, 0, 0.5039], ["Y", "1d", 0.5, 0.5, 0.784], ["Pd", "1a", 0, 0, 0.7085], ["Pd", "1b", 0, 0.5, 0.5741], ["Pd", "1c", 0.5, 0, 0.222], ["Co", "1d", 0.5, 0.5, 0.0681]]}}, "values": {"formation_energy_eV_per_atom": -0.672, "energy_above_hull_meV_per_atom": 47, "cohesive_energy_eV_per_atom": 4.86, "band_gap_eV": 0.0, "states_at_fermi_level_per_eV_per_atom": 0.65, "unenhanced_sommerfeld_coefficient_mJ_per_K2_per_mol_of_atoms": 1.53, "density_g_per_cm3": 6.97, "volume_Å3_per_atom": 21.86, "magnetic_order": "antiferromagnetic", "kind_of_order_is_decided_in_this_method": true, "net_moment_μB_per_formula_unit": 0.0, "dimensions_of_bonding": 3, "is_polar": true, "nearest_neighbours_Å": {"Co–Pd": 2.8, "Pd–Pd": 2.85, "Y–Co": 2.85, "Y–Pd": 2.92}, "neighbours": {"Y1": "3 Pd (1 at 2.92 and 2 at 2.93 Å), 4 Co at 2.99 Å and 8 Y (2 at 3.60, 4 at 3.69 and 2 at 3.74 Å)", "Y2": "2 Co at 2.89 Å, 5 Pd (1 at 2.93 and 4 at 2.98 Å) and 2 Y at 3.60 Å", "Y3": "7 Pd (1 at 2.93, 2 at 2.95 and 4 at 2.98 Å)", "Y4": "1 Co at 2.85 Å, 6 Pd (4 at 3.00 and 2 at 3.05 Å) and 8 Y (4 at 3.69, 2 at 3.72 and 2 at 3.74 Å)", "Pd1 and Pd2": "2 Pd at 2.85 Å and 7 Y at 2.92 to 3.05 Å", "Pd3": "2 Co at 2.80 Å and 7 Y (3 at 2.93 and 4 at 2.98 Å)", "Co": "2 Pd at 2.80 Å and 7 Y (1 at 2.85, 2 at 2.89 and 4 at 2.99 Å)"}, "shortest_distances_of_other_pairs_Å": {"Co–Co": 3.74}, "lowest_mixture_of_other_formulas": [{"formula": "YPd", "space_group": "Cmcm", "share_of_atoms": 0.75, "formation_energy_eV_per_atom": -0.921, "structure_is_from": "the Materials Project"}, {"formula": "YCo", "space_group": "R-3m", "share_of_atoms": 0.25, "formation_energy_eV_per_atom": -0.116, "structure_is_from": "the Materials Project"}], "energy_above_that_mixture_meV_per_atom": 47}, "notes_on_the_results": {"notes": ["DFT reaches this structure both by itself and after a learned potential has taken the relaxation's first steps. No distortion of lower symmetry was looked for, except any that an order of spins or orbitals brings, so the crystal may be unstable against one."]}, "run_times": {"relaxation_and_ground_state": ["The learned potential PET-OMat, first guess at the structure, which DFT may not use (8 atoms): 14 s on 4 vCPUs (AMD EPYC).", "r²SCAN single point, 11 runs (8 atoms): from 18 s (252 k-points, light settings) to 41 s (324 k-points, spin-polarised, light settings) on 4 vCPUs (AMD EPYC), summing to 6.3 min.", "r²SCAN single point, 16 runs (spin-polarised): from 21 s (16 atoms, 144 k-points, light settings) to 72 s (32 atoms, 81 k-points, light settings) on 16 vCPUs (AMD EPYC), summing to 11 min.", "r²SCAN relaxation, 5 runs (spin-polarised): from 25 s (8 atoms, 210 k-points, 6 steps) to 1.8 min (16 atoms, 264 k-points, 5 steps) on 16 vCPUs (AMD EPYC), summing to 4.5 min.", "r²SCAN relaxation (8 atoms, 80 k-points, spin-polarised, 9 steps): 91 s on 4 vCPUs (AMD EPYC).", "r²SCAN single point with band energies (16 atoms, 264 k-points, bands at 147 k-points, spin-polarised): 86 s on 16 vCPUs (AMD EPYC).", "Together these used 5.0 vCPU-hours."]}}